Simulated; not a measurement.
{"formula": "HgBiAs", "space_group": "Cmcm", "property": "Bader charges", "method": {"name": "r²SCAN+rVV10, with Bader's analysis of the density", "program": "our DFT code", "known_error": "In our tests on over 100 crystals, our DFT code's and VASP's mean charges of an element differed by 0.01 e in the median, and by about 0.3 e at most, in perchlorates, where our DFT code's match a calculation with all the electrons."}, "notes": ["A Bader charge is not an oxidation state: in a salt it's usually smaller, and in an alloy it also counts how the atoms share the space.", "Our own script averages the atoms' charges, and gives any maximum of the density on a bond between two like atoms of a non-metal or metalloid to those atoms.", "Electrons between the atoms, as in an electride, count as an atom's unless the density has a maximum there.", "The values leave out spin–orbit coupling."], "structure": {"cell": {"a": 4.129, "b": 12.895, "c": 5.956}, "sites": [["Hg", "4c", 0, 0.0192, 0.25], ["Bi", "4c", 0, 0.3315, 0.25], ["As", "4c", 0, 0.6773, 0.25]], "relaxed_in": "r²SCAN+rVV10", "starting_structure": "a calculated one from the Alexandria database"}, "values": {"mean_charges_e": {"Hg": -0.06, "Bi": 0.59, "As": -0.53}, "mean_basin_volumes_Å3": {"Hg": 26.9, "Bi": 27.1, "As": 25.3}}, "ground_state": {"method": "r²SCAN+rVV10", "program": "our DFT code", "energy_above_hull_meV_per_atom": 74, "magnetic_order": "none"}, "run_times": {"this_property": ["Our DFT code, r²SCAN+rVV10 single point with Bader charges (6 atoms, 560 k-points): 30 s on 4 vCPUs (AMD EPYC)."]}}